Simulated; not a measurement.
{"formula": "In2AsP", "space_group": "I-42d", "property": "point defect", "of": {"defect": "C on As's site"}, "method": {"name": "r²SCAN+rVV10 supercell at one k-point, searched from several starting structures in PBEsol, corrected for its size, and set against HSE06's band edges", "program": "VASP 6.6.1, with our DFT code for the band edges and the permittivity, and pydefect 0.10.1 for the correction", "known_error": "Twenty-four acceptors' levels were 0.26 eV from measured ones on average, and mostly too deep; formation energies were 0.5 eV off for Schottky and Frenkel pairs, nearly all in halides, and a like calculation of neutral oxygen vacancies was 0.8 eV off."}, "notes": ["Charges from +1 to −1 were calculated, in a supercell of 48 atoms whose images lie 11.2 Å apart. There, at one mean-value k-point, away from Γ, VASP relaxed six defect structures with PBEsol, and then, with r²SCAN+rVV10, the best at each charge that the defect held. A relaxation stops, often at its first step in the second functional, once it is predicted to gain under 4 meV more in the first or 8 meV in the second, and that gain is counted. One that runs out of steps may have up to 50 meV left. The size correction (after Kumagai and Oba) uses a static permittivity of 13.9.", "Only the nearest neighbours are listed, so longer bonds may be left out."], "caution": "Some of these results are doubtful; see the notes after them.", "values": {"stable_charges": null, "transition_levels": null, "formation_energy_with_fermi_level_at_valence_band_top_eV": null, "formation_energy_with_fermi_level_in_mid_gap_eV": null}, "structure": {"cell": {"a": 5.984, "c": 11.958}, "sites": [["In", "8d", 0.2606, 0.25, 0.125], ["As", "4a", 0, 0, 0], ["P", "4b", 0, 0, 0.5]], "relaxed_in": "r²SCAN+rVV10", "starting_structure": "a calculated one from the Alexandria database"}, "ground_state": {"method": "r²SCAN+rVV10", "program": "our DFT code", "energy_above_hull_meV_per_atom": 2, "magnetic_order": "none"}, "notes_on_the_results": {"notes": ["The band edges are HSE06's, by our DFT code, 0.9 eV apart. Aligned by the mean electrostatic potential, HSE06's valence-band top lies 0.18 eV below r²SCAN+rVV10's, and its conduction-band bottom 0.14 eV above r²SCAN+rVV10's, whose gap is 0.59 eV with the supercell's settings. Unless it is said below, a deep level stays put while those edges move, so its depth changes by that edge's shift.", "The defect's levels aren't settled, since at a charge of +1 the whole cell rearranged. Started from the same rearrangement, the perfect supercell gains nothing that matters in PBEsol, so the rearrangement is the defect's own, and reaches too far for this cell.", "The study goes on without counting those runs of the defect, so none of the numbers below is settled. That leaves no calculated state at a charge of +1, though one there may be stable. It may lie far lower, so any formation energy below may be far too high, and any charge beyond those that were calculated is a guess. As the Fermi level rises through the gap, the defect's charge goes from 0 to −1. (0/−1) is shallow: no deeper state of its hole was found, and a hydrogen-like model with a calculated band mass of 0.37 free-electron masses binds it by roughly 0.026 eV.", "At a charge of −1, it has 4 In at 2.24 Å, where As had 4 In at 2.63 Å.", "Formation energy, not settled: 2.63 eV with the Fermi level in mid-gap (3.05 eV at the valence-band top and 2.17 eV at the conduction-band bottom), under the conditions of growth that favour the defect most, with chemical potentials, counted from the elements at 0 K, of 0.00 eV for C and −0.72 eV for As, in equilibrium with elemental C, elemental In and solid InP from the Materials Project. These energies put the crystal 2 meV per atom above its competing phases of other formulas, which is within the functional's error, so it is taken as level with them, which narrows the chemical potentials' range or fixes them.", "At a charge of +1 at least one starting structure didn't settle, or rearranged the whole cell, and is left out.", "These further numbers aren't settled. A state at a charge of +1 isn't counted, since the whole cell rearranged. If it is counted, then by r²SCAN+rVV10's own states, at +1 and −1, the uncounted state at a charge of +1 misses being stable by 1.15 eV.", "The remaining notes are on the crystal's structure and ground state.", "At its size, the gap in r²SCAN+rVV10 is typically 20 to 40% too narrow, by our tests, and can be under half the real one."]}, "run_times": {"this_property": ["Our DFT code, r²SCAN single point, 2 runs (8 atoms): 8 s (75 k-points) and 11 s (200 k-points) on 4 vCPUs (AMD EPYC).", "Our DFT code, r²SCAN single point with band energies, 3 runs (8 atoms): from 8 s (147 k-points, bands at 3 k-points) to 22 s (147 k-points, bands at 70 k-points) on 4 vCPUs (AMD EPYC), summing to 42 s.", "Our DFT code, HSE06 single point (8 atoms, 75 k-points): 27 s on 16 vCPUs (AMD EPYC).", "Our DFT code, r²SCAN DFPT Γ-point phonons, permittivity and Born charges with their ground state (8 atoms, 200 k-points, further k-points of its own for the field's response): 44 s on 16 vCPUs (AMD EPYC).", "pydefect, finite-size charge corrections, 6 runs: 2 s each on 4 vCPUs (AMD EPYC), summing to 12 s.", "Its runs, timed or not, include those on the perfect crystal, and any on an element, but not those behind its hull of competing phases."]}}